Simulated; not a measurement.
{"formula": "Zn3Ti2O7", "space_group": "Cmc2_1", "property": "electric field gradients and quadrupole couplings", "method": {"name": "r²SCAN", "program": "dft", "known_error": "In our tests on 74 crystals, 83 quadrupole couplings of various elements lay typically 10% from the measured ones, and within 25% four times in five, though small ones can be far off."}, "notes": ["The gradients are for atoms at rest. Vzz is the tensor's principal value of largest size. A coupling is the size of eQVzz/h, for the isotope's tabulated quadrupole moment Q (Stone, IAEA, INDC(NDS)-0833, 2021). A site's number counts its element's sites in the structure's order.", "The remaining notes are on the crystal's structure and ground state.", "The gap in r²SCAN is typically 20 to 30% too narrow, by our tests."], "caution": "Some of these results are doubtful; see the notes after them.", "values": {"sites": {"Zn1": {"Vzz_1e21_V_per_m2": -4.65, "asymmetry": 0.84, "Vzz_axis": "at 42° to its shortest bond (to O)", "isotope": "67Zn", "quadrupole_coupling_size_MHz": 13.7, "highest_NQR_line_MHz": 3.72}, "Zn2": {"Vzz_1e21_V_per_m2": 3.18, "asymmetry": 0.71, "Vzz_axis": "at 86° to its shortest bond (to O)", "isotope": "67Zn", "quadrupole_coupling_size_MHz": 9.37, "highest_NQR_line_MHz": 2.6}, "Ti": {"Vzz_1e21_V_per_m2": 2.45, "asymmetry": 0.39, "isotope": "49Ti", "quadrupole_coupling_size_MHz": 14.6, "highest_NQR_line_MHz": 3.09}, "O1": {"Vzz_1e21_V_per_m2": 2.7, "asymmetry": 0.61, "isotope": "17O", "quadrupole_coupling_size_MHz": 1.67, "highest_NQR_line_MHz": 0.473}, "O2": {"Vzz_1e21_V_per_m2": -1.98, "asymmetry": 0.67, "isotope": "17O", "quadrupole_coupling_size_MHz": 1.23, "highest_NQR_line_MHz": 0.343}, "O3": {"Vzz_1e21_V_per_m2": 2.04, "asymmetry": 1.0, "isotope": "17O", "quadrupole_coupling_size_MHz": 1.27, "highest_NQR_line_MHz": 0.335}, "O4": {"Vzz_1e21_V_per_m2": -3.23, "asymmetry": 0.23, "isotope": "17O", "quadrupole_coupling_size_MHz": 2.0, "highest_NQR_line_MHz": 0.593}}}, "structure": {"cell": {"a": 18.09, "b": 5.168, "c": 5.225}, "sites": [["Zn", "4a", 0, 0.2442, 0], ["Zn", "8b", 0.1991, 0.2717, 0.0772], ["Ti", "8b", 0.1037, 0.2527, 0.5421], ["O", "4a", 0, 0.1319, 0.5875], ["O", "8b", 0.0779, 0.4283, 0.2042], ["O", "8b", 0.1299, 0.0777, 0.8441], ["O", "8b", 0.2046, 0.3588, 0.4567]], "relaxed_in": "r²SCAN", "starting_structure": "a calculated one from the Alexandria database"}, "ground_state": {"method": "r²SCAN", "program": "dft", "energy_above_hull_meV_per_atom": 68, "magnetic_order": "none"}, "notes_on_the_results": {"notes": ["Where the asymmetry is near 1, Vzz's sign and axis say little."]}, "run_times": {"this_property": ["r²SCAN single point with electric field gradients (24 atoms, 200 k-points): 13 s on 16 vCPUs (AMD EPYC)."]}}